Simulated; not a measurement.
{"formula": "Na2CuZnF6", "space_group": "P2_1/c", "property": "magnetic ground state among collinear orders", "method": {"name": "r²SCAN+U (U = 3 eV on Cu)", "program": "dft", "known_error": "It can choose the wrong order, or give one to a crystal that really has none, and on three antiferromagnets of divalent Cu in our tests, r²SCAN with a U made the strongest coupling 1.3 to 1.9 times the measured one. Its competing phases and elements may have used any of our builds. Put on one zero, their energies agreed within 0.13 meV per atom in nine of ten, but about one magnetic run in fifty ended in another state."}, "notes": ["The moments are spins alone, and a site's is that within a sphere whose radius is about 0.4 of its atom's shortest bond.", "A label such as F1 counts that element's sites, in the structure's order.", "In our tests on five chlorides and bromides, the gap in r²SCAN with a U was up to 1.5 eV too narrow. We have tested no fluoride, whose gap may be several eV too narrow."], "caution": "Some of these results are doubtful; see the notes after them.", "structure": {"cell": {"a": 5.398, "b": 5.649, "c": 9.199, "beta": 124.75}, "sites": [["Na", "4e", 0.273, 0.0643, 0.7549], ["Cu", "2a", 0, 0, 0], ["Zn", "2d", 0.5, 0, 0.5], ["F", "4e", 0.132, 0.0371, 0.2391], ["F", "4e", 0.2602, 0.6904, 0.0593], ["F", "4e", 0.3609, 0.1998, 0.0516]], "relaxed_in": "r²SCAN+U (U = 3 eV on Cu)", "starting_structure": "a calculated one from the Alexandria database"}, "values": {"magnetic_order": "antiferromagnetic", "kind_of_order_is_decided_in_this_method": true, "net_moment_μB_per_formula_unit": 0.0, "site_moments_μB": {"Cu": [0.81, -0.81], "F1": [0.05, -0.05]}, "list_of_orders": [{"order": "the ground state's order (spins opposed in 2/3 of the Cu–Cu pairs at 5.40 Å, all at 5.47 Å and none at 5.65 Å)", "energy_meV_per_magnetic_atom": -0.8}, {"order": "spins opposed in 2/3 of the Cu–Cu pairs at 5.40 Å, half at 5.47 Å and all at 5.65 Å", "energy_meV_per_magnetic_atom": -0.7}, {"order": "spins opposed in all of the Cu–Cu pairs at 5.40 Å, none at 5.47 Å and none at 5.65 Å", "energy_meV_per_magnetic_atom": -0.7}, {"order": "spins opposed in 1/3 of the Cu–Cu pairs at 5.40 Å, half at 5.47 Å and all at 5.65 Å", "energy_meV_per_magnetic_atom": -0.6}, {"order": "parallel spins", "energy_meV_per_magnetic_atom": 0}]}, "ground_state": {"method": "r²SCAN+U", "program": "dft", "energy_above_hull_meV_per_atom": 9}, "notes_on_the_results": {"notes": ["By their coarse meshes of k-points, the list's energies can be several meV off.", "The lowest orders that were compared lie within 1 meV per magnetic atom of each other, so in this method the crystal would order only below about 10 K, if at all, unless other pairs of spins couple more strongly.", "Spins are opposed in 2/3 of the Cu–Cu pairs at 5.40 Å and in all at 5.47 Å. The spins form alternating (001) layers, 3.8 Å apart.", "This is the lowest state found from nine collinear starts. The list's distances and energies, per Cu, are from rougher runs with fewer k-points, on the structure relaxed from parallel spins. With the full k-points, and relaxed only where that promised a gain, this state lies 0.8 meV per Cu below parallel spins. Relaxing this order promised next to no gain, so its structure is the one to which the parallel start relaxed. The list leaves out further states, from −0.6 up.", "The electrons with a U may settle in several states, and this is the lowest that a search found in this cell."]}}